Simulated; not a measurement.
{"formula": "K2MgUS4", "space_group": "P2/m", "property": "effective masses", "method": {"name": "r²SCAN+rVV10 without spin–orbit coupling or phonons, as the bare bands' conductivity masses, averaged over each edge's carriers at 300 K", "program": "The DFT code and BoltzTraP2 26.3.1"}, "notes": ["A carrier's mass is the harmonic mean over directions.", "The distance to the next band is the least at one k-point, among the states within 0.1 eV of the edge.", "A density-of-states mass is that of one band with both spins which would hold as many carriers.", "The moments are held in their order, which a real crystal may have lost at 300 K. Another order, even of nearly the same energy, can halve or double a heavy mass.", "Values are capped at 50 mₑ. A heavier mass is only rough, and the interpolation's noise can make it far too light.", "In reality an actinide's 5f bands are much changed by spin–orbit coupling and by correlation, which are left out, so the figures for any edge that is made of them are only a rough guide.", "Coordinates of k are in the reciprocal axes of the conventional cell.", "The remaining notes are on the crystal's structure and ground state.", "A partly filled 5f shell has several states in r²SCAN, and a calculation can end in one that is up to 0.1 eV per atom above the lowest, with another gap and another ranking of the magnetic orders.", "The ground state's moments on uranium are the spins alone, without the orbital moments that spin–orbit coupling brings. The real moments on uranium, and their order, may be quite different, or they may vanish.", "r²SCAN puts the filled 5f levels of uranium too high and the empty ones too low, so the real gap may be much wider than r²SCAN's.", "The ground state's two gaps alone don't show whether spin–orbit coupling has inverted the bands.", "With spin–orbit coupling a gap in r²SCAN+rVV10 is usually too narrow, unless the bands are inverted, so it needn't be nearer the real one than the gap without.", "r²SCAN+rVV10 can choose the wrong magnetic order, or give one to a crystal that really has none."], "caution": "Some of these results are doubtful; see the notes after them.", "values": {"electron_mass_mₑ": 3.4, "electron_masses_by_direction_mₑ": {"at 2° from a": 2.1, "along b": 2.5, "at 2° from the normal to the ab plane": "over 50"}, "electron_density_of_states_mass_mₑ": 2.8, "effective_density_of_conduction_states_at_300_K_per_cm3": 1.2e+20, "conduction_bottom_at": "zone-boundary point k = (0, 0.5, 0.5)", "distance_to_the_next_conduction_band_of_its_spin_eV": 0.16, "distance_to_the_conduction_bottom_of_the_other_spin_eV": 0.85, "hole_mass_mₑ": 1.7, "hole_masses_by_direction_mₑ": {"along b": 0.58, "along [101]": 26, "at 6° from [10−1]": "over 50"}, "hole_density_of_states_mass_mₑ": 3.1, "effective_density_of_valence_states_at_300_K_per_cm3": 1.4e+20, "valence_top_at": "Γ", "distance_to_the_next_valence_band_of_its_spin_eV": 0.46, "distance_to_the_valence_top_of_the_other_spin_eV": 1.77}, "structure": {"cell": {"a": 6.714, "b": 4.034, "c": 7.614, "beta": 107.72}, "sites": [["K", "1a", 0, 0, 0], ["K", "1e", 0.5, 0.5, 0], ["Mg", "1f", 0, 0.5, 0.5], ["U", "1g", 0.5, 0, 0.5], ["S", "2m", 0.2316, 0, 0.6956], ["S", "2n", 0.2608, 0.5, 0.2963]], "relaxed_in": "r²SCAN+rVV10", "starting_structure": "a calculated one from the Alexandria database"}, "ground_state": {"method": "r²SCAN+rVV10", "program": "dft", "energy_above_hull_meV_per_atom": 28, "magnetic_order": "ferromagnetic", "kind_of_order_is_decided_in_this_method": false}, "notes_on_the_results": {"notes": ["Electrons, whose edge lies at the zone-boundary point k = (0, 0.5, 0.5): 2.15 mₑ at 2° from a, 2.55 along b and 64 at 2° from the normal to the ab plane, with a harmonic mean of 3.44. Their density-of-states mass, that of one band with both spins which would hold as many carriers as all their valleys do, is 2.81 mₑ. At the edge's own wavevector, the next band of its spin lies 0.28 eV higher. Among the states within 0.1 eV of the edge, that vertical distance falls to about 0.16 eV. The other spin's edge lies about 0.85 eV higher.", "Holes, whose edge lies at Γ: 0.58 mₑ along b, 26.3 along [101] and 140 at 6° from [10−1], with a harmonic mean of 1.71. Their density-of-states mass, that of one band with both spins which would hold as many carriers as all their valleys do, is 3.12 mₑ. At the edge's own wavevector, the next band of its spin lies 0.56 eV lower. Among the states within 0.1 eV of the edge, that vertical distance falls to about 0.46 eV. The other spin's edge lies about 1.77 eV lower.", "HSE06 puts the conduction bottom at Γ, so the electrons' masses may differ from these.", "The gap of these bands, 0.49 eV, is well under HSE06's, 2.38, so their edges may be other states than the real ones, or have other shapes.", "The remaining notes are on the crystal's structure and ground state.", "The magnetic order is undecided, since the states that were compared may fill their orbitals differently.", "The gap depends on the magnetic order: on the k-points of the final runs in r²SCAN+rVV10, an order with opposed spins at +17.2 meV per U has a gap about 0.3 eV wider than the given order's."], "on_the_method": {"known_error": "We have no test on magnets or on bands as narrow as its electrons', whose masses depend strongly on the functional, and whose real carriers often hop as small polarons."}}, "run_times": {"this_property": ["r²SCAN+rVV10 single point with band energies, 5 runs (8 atoms, 200 k-points, spin-polarised): from 20 s (bands at 253 k-points) to 37 s (bands at 320 k-points) on 16 vCPUs (Intel Xeon), summing to 2.2 min.", "BoltzTraP2, band interpolation and Boltzmann transport (8 atoms, 4 bands, 589 irreducible k-points): 6 s on 4 vCPUs (Intel Xeon).", "Together these used 35 vCPU-minutes."]}}